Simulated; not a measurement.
{"title": "H(g) + Cl* → HCl(g), at a surface Ge atom on Cl-covered Ge(111)", "sort": "abstraction by a radical", "process": "epitaxy on Ge from the vapour, or its doping, pretreatment or contamination", "equation": "H(g) + Cl* → HCl(g)", "surface": "Cl-covered Ge(111): unreconstructed. Each dangling bond bears Cl. The site is a surface Ge atom. In the equation, * marks a group on the surface.", "molecules": ["atomic hydrogen"], "series": [{"series": "abstraction by a radical, as the crystal changes (reaction: H(g) + Cl* → HCl(g); face: (111); cover of the other sites: Cl)", "what_changes": "the crystal", "here": "Ge, at a surface Ge atom"}, {"series": "abstraction by a radical, as the face changes (reaction: H(g) + Cl* → HCl(g); crystal: Ge; cover of the other sites: Cl; at a surface Ge atom)", "what_changes": "the face", "here": "(111)"}, {"series": "abstraction by a radical, as the reaction changes (crystal: Ge; face: (111); cover of the other sites: Cl; at a surface Ge atom)", "what_changes": "the reaction", "here": "H(g) + Cl* → HCl(g)"}], "method": {"slab": "The slab has 8 atomic layers, and was built at the bulk's r²SCAN+rVV10 lattice constants. Its lowest two layers are held, as is the underside's ending of H. The top's reconstruction and cover were chosen, and weren't tested against others. For this record DFT relaxed all but the 27 held atoms of the slab's 90 (Ge₇₂H₉Cl₉), in a periodic cell of 12.00 by 12.00 Å at 120° (1.25 nm²) that is 30 Å high.", "dft": "Plane-wave PAW DFT in our DFT code, with a cutoff of 510 eV (around which the plane waves fade out), a 2×2 mesh of k-points shifted from Γ by 0.5 and 0.5 of a step, Gaussian smearing of 0.02 eV and a dipole correction. Each gas is one molecule in a box, at the same cutoff. Structures were converged on r²SCAN+rVV10's own forces, to 0.03 eV/Å unless a doubt says otherwise, by our optimiser, in which a learned potential only chooses the next point. Each energy is then a single point with a search for lower electronic states, magnetic ones included. The values in HSE06-D3(BJ), rev-vdW-DF2 and RPBE are such single points on r²SCAN+rVV10's structures, and not those methods' own minima or saddles. RPBE has no dispersion term, so can put a state that dispersion binds, as it does a large adsorbed molecule, far too high.", "search": "Paths were searched with the potential PET-MAD (PET-MAD-S 1.6, learned from r²SCAN without spin), with D3(BJ) added. From 1 choice of reacting atoms it relaxed 80 poses with the bonds half made, tried to climb from 6 of them to saddles, and drove the bonds from 10 other starts, and found 10 paths, repeats included. One of the lowest paths was then tried in DFT. Each saddle has a negative curvature in DFT, and was followed down on both sides. A lower path, or another reaction altogether, may exist. Any barrier between the gas and the path's start wasn't searched for in DFT.", "clusters": "A value “on a cluster” is the slab's in HSE06-D3(BJ), plus the named method's less HSE06-D3(BJ)'s on H10ClGe4, which is cut from each structure around the reacting atoms, with H on its 9 cut bonds. A gas is its own cluster. Those runs are our DFT code's, all-electron and scalar-relativistic, with the functionals in x2c-TZVPPall with added diffuse functions, and with no counterpoise correction. CCSD(T) is on restricted Hartree–Fock orbitals, with a frozen core and frozen natural orbitals, in x2c-TZVPPall, and MP2 adds the step to x2c-QZVPPall with diffuse functions, without extrapolating. Whatever the cluster leaves out, such as most of a molecule's binding by dispersion, stays the hybrid's. As a test of the cut, the change from r²SCAN+rVV10 to HSE06-D3(BJ) in the reaction energy differs by 0.01 eV between cluster and slab, or 1% of that value.", "zero_point_terms": "They are harmonic, from the vibrations of 6 atoms at and around the reacting bonds, with all the others held. Each is for r²SCAN+rVV10's own states, and needn't suit a method whose value is between others.", "warnings": "The optimiser's points go through the program's interface for dynamics, which can warn of a trajectory's energy whenever the search jumps to an unrelated structure. A real change of electronic state at a given structure shows against its single point, and is then listed as a doubt."}, "known_errors": ["This sort of step missed our check against measurements. Against 3 measured activation energies for an H atom to take hydrogen from silicon or diamond, with zero-point terms added and the lowest of our mechanisms for each, r²SCAN+rVV10 was off by 0.15 eV on average (131% of their mean size), and too low in each. Most of that error is diamond's, as silicon has almost no barrier.", "In 94 random steps of this kind, a second search with two to four times the tries found a path more than 0.1 eV lower, or one with no barrier, in 6, where barriers averaged 1.0 eV. Six slower ones hadn't ended, and neither search can find a mechanism that wasn't among its routes.", "On our structures, mostly of non-metals, VASP's single points repeated 133 of r²SCAN+rVV10's barriers to 0.008 eV on average (1% of their mean size), and 159 reaction energies to 0.012 eV (1%). A finer k-mesh moved such values by under 0.01 eV on average (under 1%), and by 0.17 eV at most.", "Energies are electronic ones, extrapolated to no smearing, with no zero-point, thermal or entropy terms and no spin–orbit coupling. They hold for this slab and coverage, and the slab's size wasn't varied for this case."], "reacting_bonds": {"site_and_mechanism": "the radical bonds to the Cl atom", "bonds_to_form": ["H91–Cl89"], "bonds_to_break": ["Ge5–Cl89"]}, "outcome": "One saddle was found on the path. The path's largest rise is from the path's end to the products apart.", "values": [{"quantity": "barrier", "definition": "The energy of the saddle less that of the path's start.", "eV": {"r²SCAN+rVV10": 0.04, "CCSD(T) on a cluster": 0.21, "HSE06-D3(BJ)": 0.13, "rev-vdW-DF2": -0.01, "RPBE": 0.1, "ωB97M-V on a cluster": 0.22}, "agreement": "The slab's 3 methods with dispersion lie on both sides of zero, and span 0.14 eV.", "zero_point_term_to_add_eV": {"r²SCAN+rVV10": 0.0}}, {"quantity": "saddle's energy from the gas", "definition": "The energy of the saddle less that of the reactants apart. It's negative where the saddle lies below the gas's level.", "eV": {"r²SCAN+rVV10": 0.0, "CCSD(T) on a cluster": 0.2, "HSE06-D3(BJ)": 0.11, "rev-vdW-DF2": -0.05, "RPBE": 0.12, "ωB97M-V on a cluster": 0.24}, "agreement": "The slab's 3 methods with dispersion disagree on the sign, and span 0.16 eV.", "zero_point_term_to_add_eV": {"r²SCAN+rVV10": 0.01}}, {"quantity": "reverse barrier", "definition": "The energy of the saddle less that of the path's end.", "eV": {"r²SCAN+rVV10": 1.08, "CCSD(T) on a cluster": 1.29, "HSE06-D3(BJ)": 1.16, "rev-vdW-DF2": 1.21, "RPBE": 1.41, "ωB97M-V on a cluster": 1.33}, "agreement": "The slab's 3 methods with dispersion span 0.13 eV, or 12% of r²SCAN+rVV10's value.", "zero_point_term_to_add_eV": {"r²SCAN+rVV10": -0.14}}, {"quantity": "largest rise", "definition": "Each method's own largest rise from one state to a later one, between the reactants and the products, among the states that it calculated. In r²SCAN+rVV10 it's from the path's end to the products apart.", "eV": {"r²SCAN+rVV10": 0.14, "CCSD(T) on a cluster": 0.21, "HSE06-D3(BJ)": 0.18, "rev-vdW-DF2": 0.14, "RPBE": 0.12, "ωB97M-V on a cluster": 0.24}, "agreement": "The slab's 3 methods with dispersion span 0.04 eV, or 29% of r²SCAN+rVV10's value.", "zero_point_term_to_add_eV": {"r²SCAN+rVV10": 0.0}}, {"quantity": "adsorption energy", "definition": "The energy of the path's start less that of the reactants apart. It's negative where the gas binds, before it reacts. Only places near the reacting sites were searched.", "eV": {"r²SCAN+rVV10": -0.04, "CCSD(T) on a cluster": -0.02, "HSE06-D3(BJ)": -0.02, "rev-vdW-DF2": -0.04, "RPBE": 0.02, "ωB97M-V on a cluster": 0.02}, "agreement": "The slab's 3 methods with dispersion agree on the sign, and span 0.02 eV.", "zero_point_term_to_add_eV": {"r²SCAN+rVV10": 0.01}}, {"quantity": "reaction energy", "definition": "The energy of the products apart less that of the reactants apart. It's negative where the step releases energy. The surface after was relaxed from this path's end, and may not be in its lowest form.", "eV": {"r²SCAN+rVV10": -0.93, "CCSD(T) on a cluster": -0.94, "HSE06-D3(BJ)": -0.87, "rev-vdW-DF2": -1.13, "RPBE": -1.37, "ωB97M-V on a cluster": -0.93}, "agreement": "The slab's 3 methods with dispersion agree on the sign, and span 0.26 eV, or 28% of r²SCAN+rVV10's value. RPBE, without dispersion, has the same sign as r²SCAN+rVV10.", "zero_point_term_to_add_eV": {"r²SCAN+rVV10": 0.15}}, {"quantity": "reaction energy before anything leaves", "definition": "The energy of the path's end less that of the reactants apart.", "eV": {"r²SCAN+rVV10": -1.08, "CCSD(T) on a cluster": -1.1, "HSE06-D3(BJ)": -1.05, "rev-vdW-DF2": -1.27, "RPBE": -1.29, "ωB97M-V on a cluster": -1.09}, "agreement": "The slab's 3 methods with dispersion agree on the sign, and span 0.22 eV, or 20% of r²SCAN+rVV10's value. RPBE, without dispersion, has the same sign as r²SCAN+rVV10.", "zero_point_term_to_add_eV": {"r²SCAN+rVV10": 0.15}}, {"quantity": "desorption energy of what leaves", "definition": "The energy of the products apart less that of the path's end. It includes the surface's relaxation afterwards, and no barrier to it was searched for.", "eV": {"r²SCAN+rVV10": 0.14, "CCSD(T) on a cluster": 0.16, "HSE06-D3(BJ)": 0.18, "rev-vdW-DF2": 0.14, "RPBE": -0.07, "ωB97M-V on a cluster": 0.16}, "agreement": "The slab's 3 methods with dispersion agree on the sign, and span 0.04 eV, or 29% of r²SCAN+rVV10's value. RPBE, without dispersion, has the opposite sign to r²SCAN+rVV10.", "zero_point_term_to_add_eV": {"r²SCAN+rVV10": 0.0}}], "rate_constants": {"about": "log₁₀ of rates in s⁻¹ over one saddle at one site, by harmonic transition-state theory. Each takes its method's energies, and r²SCAN+rVV10's quantum vibrations of the atoms that the zero-point terms cover, with those under 50 cm⁻¹ raised to that. The spread is that of the methods with dispersion. It isn't the whole error, since tunnelling, other paths, anharmonic motion and the other atoms' entropy are left out. None is given where a barrier is too low for the theory, or from a molecule that the method binds by under 3kT. They haven't been checked against measurements, and aren't rates of growth or etching.", "tables": [{"of": "From the gas over the saddle. It's for a free site and an ideal gas at 1 Torr, and holds while adsorbed molecules mostly desorb again. None is given where they would mostly fill the site.", "rates": [{"celsius": 300, "log10_per_second": {"r²SCAN+rVV10": null, "CCSD(T) on a cluster": 4.4, "HSE06-D3(BJ)": 5.1, "rev-vdW-DF2": null, "RPBE": 5.1, "ωB97M-V on a cluster": 4.0}}, {"celsius": 400, "log10_per_second": {"r²SCAN+rVV10": null, "CCSD(T) on a cluster": 4.7, "HSE06-D3(BJ)": 5.3, "rev-vdW-DF2": null, "RPBE": 5.3, "ωB97M-V on a cluster": 4.4}}, {"celsius": 500, "log10_per_second": {"r²SCAN+rVV10": null, "CCSD(T) on a cluster": 4.9, "HSE06-D3(BJ)": 5.5, "rev-vdW-DF2": null, "RPBE": 5.4, "ωB97M-V on a cluster": 4.6}}]}, {"of": "Backwards from the path's end over the saddle. The molecule can desorb instead, so this doesn't rank gases by how readily they react.", "rates": [{"celsius": 300, "log10_per_second": {"r²SCAN+rVV10": null, "CCSD(T) on a cluster": 1.4, "HSE06-D3(BJ)": 2.5, "rev-vdW-DF2": null, "RPBE": null, "ωB97M-V on a cluster": 1.0}}, {"celsius": 400, "log10_per_second": {"r²SCAN+rVV10": null, "CCSD(T) on a cluster": null, "HSE06-D3(BJ)": 3.9, "rev-vdW-DF2": null, "RPBE": null, "ωB97M-V on a cluster": null}}]}]}, "notes": ["Where two minima follow each other on the path, the saddle between them wasn't located. They can differ in conformation or in bonding.", "In the potential, 10 of the 10 paths that were found reached the product with no saddle."], "states": {"about": "All of these are r²SCAN+rVV10's, unless a key names another method. An atom's number is its place in the cell, and a bonded neighbour is any atom within about 1.3 times the sum of the covalent radii, which at a saddle can be a mere contact. Energies count from the surface before the step, with any arriving gas far away. An imaginary wavenumber is from DFT's curvature along a direction that the optimiser's model gave, so its size is a lower limit. Stiff vibrations are the harmonic ones above 1300 cm⁻¹, of the atoms around the reacting bonds alone. Bader's charges are left out where their basins were doubtful, and on a slab with covalent bonds between like atoms, where their signs can mislead. Löwdin's are on another scale, and are too positive by the electrons that their orbitals miss, as their mean shows. Atoms' moments are Hirshfeld's. A slab's gap and edges are those of the whole thin slab at its k-points, surface states and underside included, so they aren't the material's own. Those points omit Γ, so they can overstate even the slab's gap, and serve only to compare states. Where a molecule has no bound empty level, its LUMO is a state of its box. The dipole is the whole cell's, and is positive where its positive end is on top.", "in_order": [{"state": "the surface before the step", "is": "a minimum", "lengths_Å": {"Ge5–Cl89": 2.15}, "bonded_neighbours_Å": {"Ge5": "Cl89 2.15, Ge18 2.44, Ge14 2.44, Ge17 2.44", "Cl89": "Ge5 2.15"}, "loewdin_charges_e": {"Ge5": 0.34, "Cl89": -0.19, "mean of all atoms": 0.03}, "gap_eV": {"r²SCAN+rVV10": 1.17, "HSE06-D3(BJ)": 1.54}, "band_edges_from_the_vacuum_eV": {"r²SCAN+rVV10": {"highest_filled": -6.24, "lowest_empty": -5.07}, "HSE06-D3(BJ)": {"highest_filled": -6.49, "lowest_empty": -4.95}}, "dipole_e_Å": -1.17}, {"state": "the arriving gas", "is": "an atom of H", "bonded_neighbours_Å": {"H91": "none"}, "loewdin_charges_e": {"H91": 0.0, "mean of all atoms": 0.0}, "moments_muB": {"molecule": 1.0, "H91": 1.0}}, {"state": "the path's start", "is": "a minimum", "energy_eV": -0.04, "lengths_Å": {"H91–Cl89": 2.9, "Ge5–Cl89": 2.16}, "bonded_neighbours_Å": {"Ge5": "Cl89 2.16, Ge14 2.44, Ge18 2.44, Ge17 2.44", "Cl89": "Ge5 2.16", "H91": "none"}, "loewdin_charges_e": {"Ge5": 0.34, "Cl89": -0.19, "H91": 0.0, "mean of all atoms": 0.03}, "moments_muB": {"cell": 1.0, "H91": 0.95}, "gap_eV": {"r²SCAN+rVV10": 1.17, "HSE06-D3(BJ)": 1.54}, "dipole_e_Å": -1.17}, {"state": "intermediate 1", "is": "a minimum", "energy_eV": -0.04, "lengths_Å": {"H91–Cl89": 2.74, "Ge5–Cl89": 2.16}}, {"state": "the saddle", "is": "a saddle", "energy_eV": 0.0, "lengths_Å": {"H91–Cl89": 1.98, "Ge5–Cl89": 2.21}, "angles_deg": {"Ge5–Cl89–H91": 179}, "imaginary_wavenumber_per_cm": 415, "bonded_neighbours_Å": {"Ge5": "Cl89 2.21, Ge14 2.43, Ge18 2.43, Ge17 2.44", "Cl89": "Ge5 2.21", "H91": "none"}, "loewdin_charges_e": {"Ge5": 0.3, "Cl89": -0.17, "H91": 0.03, "mean of all atoms": 0.03}, "moments_muB": {"cell": 1.0, "H91": 0.72}, "gap_eV": {"r²SCAN+rVV10": 1.15, "HSE06-D3(BJ)": 1.53}, "dipole_e_Å": -1.15}, {"state": "the path's end", "is": "a minimum", "energy_eV": -1.08, "lengths_Å": {"H91–Cl89": 1.28, "Ge5–Cl89": 3.57}, "stiff_vibrations_per_cm": [2945], "bonded_neighbours_Å": {"Ge5": "Ge18 2.44, Ge14 2.44, Ge17 2.44", "Cl89": "H91 1.28", "H91": "Cl89 1.28"}, "loewdin_charges_e": {"Ge5": 0.1, "Cl89": -0.19, "H91": 0.28, "mean of all atoms": 0.03}, "moments_muB": {"cell": 1.0, "Ge5": 0.51}, "gap_eV": {"r²SCAN+rVV10": 0.51, "HSE06-D3(BJ)": 0.86}, "dipole_e_Å": -0.88}, {"state": "the surface after the step", "is": "a minimum", "bonded_neighbours_Å": {"Ge5": "Ge18 2.44, Ge14 2.44, Ge17 2.44"}, "loewdin_charges_e": {"Ge5": 0.11, "mean of all atoms": 0.03}, "moments_muB": {"cell": 1.0, "Ge5": 0.53}, "gap_eV": {"r²SCAN+rVV10": 0.49, "HSE06-D3(BJ)": 0.84}, "band_edges_from_the_vacuum_eV": {"r²SCAN+rVV10": {"highest_filled": -6.18, "lowest_empty": -5.7}, "HSE06-D3(BJ)": {"highest_filled": -6.41, "lowest_empty": -5.58}}, "dipole_e_Å": -1.13}, {"state": "the leaving gas", "is": "a molecule of HCl", "lengths_Å": {"H91–Cl89": 1.28}, "stiff_vibrations_per_cm": [2970], "bonded_neighbours_Å": {"Cl89": "H91 1.28", "H91": "Cl89 1.28"}, "loewdin_charges_e": {"Cl89": -0.19, "H91": 0.28, "mean of all atoms": 0.05}, "homo_lumo_gap_eV": {"r²SCAN+rVV10": 7.77, "HSE06-D3(BJ)": 8.29}}]}, "structures": {"about": "Positions in Å of the reacting groups and the atoms that hold them, with the vacuum along +z. The slab is periodic in its plane, so two bonded atoms may be printed a cell apart. The minima and saddles are r²SCAN+rVV10's.", "the path's start": "Ge5 2.01 5.77 18.10; Ge14 2.01 3.46 17.33; Ge17 0.01 6.92 17.33; Ge18 4.01 6.92 17.33; Cl89 2.01 5.77 20.26; H91 1.42 6.32 23.04", "the saddle": "Ge5 2.01 5.77 18.12; Ge14 2.01 3.46 17.33; Ge17 0.01 6.92 17.33; Ge18 4.01 6.92 17.33; Cl89 2.02 5.76 20.33; H91 1.99 5.76 22.31", "the path's end": "Ge5 2.01 5.77 18.20; Ge14 2.01 3.49 17.34; Ge17 0.04 6.91 17.34; Ge18 3.98 6.91 17.33; Cl89 2.13 5.68 21.77; H91 2.05 5.68 23.05"}, "run_times": ["relaxations with the learned potential PET-MAD and D3(BJ) (90 atoms): 25 s on 8 vCPUs (AMD EPYC).", "search for the step's paths with the learned potential PET-MAD and D3(BJ) (91 atoms): 421 s on 16 vCPUs (AMD EPYC).", "r²SCAN+rVV10 relaxation in our DFT code, with the learned potential PET-MAD choosing the steps, 2 runs (89 to 90 atoms): 141 to 1,121 s each on 16 vCPUs (Intel Xeon).", "r²SCAN+rVV10 single point in our DFT code, with a search for lower electronic states, 6 runs (89 to 91 atoms): 252 to 911 s each on 16 vCPUs (AMD EPYC, AMD EPYC 9755, Intel Xeon).", "r²SCAN+rVV10 relaxation of a molecule in our DFT code, with the learned potential PET-MAD choosing the steps, 2 runs (1 to 2 atoms): 24 to 35 s each on 8 vCPUs (AMD EPYC, AMD EPYC 9755).", "r²SCAN+rVV10 single point of a molecule in our DFT code, with a search for lower electronic states, 2 runs (1 to 2 atoms): 27 to 34 s each on 8 vCPUs (AMD EPYC, AMD EPYC 9755).", "r²SCAN+rVV10 search for saddles and their ends in our DFT code, with the learned potential PET-MAD choosing the steps (91 atoms): 6,712 s on 16 vCPUs (Intel Xeon).", "rev-vdW-DF2 single point of a molecule in our DFT code, with a search for lower electronic states, 2 runs (1 to 2 atoms): 10 to 29 s each on 8 vCPUs (AMD EPYC, Intel Xeon).", "RPBE single point of a molecule in our DFT code, with a search for lower electronic states, 2 runs (1 to 2 atoms): 7 to 21 s each on 8 vCPUs (AMD EPYC, Intel Xeon).", "HSE06-D3(BJ) single point of a molecule in our DFT code, with a search for lower electronic states, 2 runs (1 to 2 atoms): 8 to 27 s each on 8 vCPUs (AMD EPYC, Intel Xeon).", "rev-vdW-DF2 single point in our DFT code, with a search for lower electronic states (90 atoms): 210 s on 16 vCPUs (Intel Xeon).", "RPBE single point in our DFT code, with a search for lower electronic states (90 atoms): 189 s on 16 vCPUs (Intel Xeon).", "HSE06-D3(BJ) single point in our DFT code, with a search for lower electronic states (90 atoms): 1,581 s on 16 vCPUs (AMD EPYC 9755).", "rev-vdW-DF2 single points on 4 structures in our DFT code, with a search for lower electronic states (91 atoms): 1,400 s on 16 vCPUs (Intel Xeon).", "RPBE single points on 4 structures in our DFT code, with a search for lower electronic states (91 atoms): 710 s on 16 vCPUs (AMD EPYC).", "HSE06-D3(BJ) single points on 4 structures in our DFT code, with a search for lower electronic states (91 atoms): 4,868 s on 32 vCPUs (Intel Xeon).", "r²SCAN+rVV10 force constants by finite differences in our DFT code, 5 runs (89 to 91 atoms): 599 to 3,244 s each on 16 vCPUs (AMD EPYC, Intel Xeon).", "r²SCAN+rVV10 force constants by finite differences in our DFT code, 2 runs (1 to 2 atoms): 24 to 48 s each on 8 vCPUs (AMD EPYC, Intel Xeon).", "single points of a molecule or a capped cluster in HSE06-D3(BJ), ωB97M-V, r²SCAN+rVV10, in a triple-zeta basis, in our DFT code, 7 runs (1 to 15 atoms): 3 to 27 s each on 8 vCPUs (AMD EPYC, AMD EPYC 9755, Intel Xeon).", "CCSD(T) of a molecule or a capped cluster in a triple-zeta basis, with MP2 in a quadruple-zeta one, in our DFT code, 5 runs (13 to 15 atoms): 60 to 189 s each on 16 vCPUs (AMD EPYC, Intel Xeon).", "CCSD(T) of a molecule or a capped cluster in a triple-zeta basis, with MP2 in a quadruple-zeta one, in our DFT code, 2 runs (1 to 2 atoms): 2 to 5 s each on 8 vCPUs (AMD EPYC, Intel Xeon)."]}